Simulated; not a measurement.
{"formula": "Y4Nb2Al3C3", "space_group": "C2/c", "property": "electric field gradients and quadrupole couplings", "method": {"name": "r²SCAN", "program": "dft", "known_error": "In our tests on 74 crystals, 83 quadrupole couplings of various elements lay typically 10% from the measured ones, and within 25% four times in five, though small ones can be far off."}, "notes": ["The gradients are for atoms at rest. Vzz is the tensor's principal value of largest size. A coupling is the size of eQVzz/h, for the isotope's tabulated quadrupole moment Q (Stone, IAEA, INDC(NDS)-0833, 2021). A site's number counts its element's sites in the structure's order."], "caution": "Some of these results are doubtful; see the notes after them.", "values": {"sites": {"Y1": {"Vzz_1e21_V_per_m2": 3.13, "asymmetry": 0.73}, "Y2": {"Vzz_1e21_V_per_m2": 2.85, "asymmetry": 0.77}, "Nb": {"Vzz_1e21_V_per_m2": 4.51, "asymmetry": 0.25, "isotope": "93Nb", "quadrupole_coupling_size_MHz": 34.9, "highest_NQR_line_MHz": 5.79}, "Al1": {"Vzz_1e21_V_per_m2": -3.98, "asymmetry": 0.98, "isotope": "27Al", "quadrupole_coupling_size_MHz": 14.1, "highest_NQR_line_MHz": 3.74}, "Al2": {"Vzz_1e21_V_per_m2": 3.89, "asymmetry": 0.96, "Vzz_axis": "at 61° to its shortest bond (to Al)", "isotope": "27Al", "quadrupole_coupling_size_MHz": 13.8, "highest_NQR_line_MHz": 3.67}, "C1": {"Vzz_1e21_V_per_m2": -1.15, "asymmetry": 0.19}, "C2": {"Vzz_1e21_V_per_m2": 0.92, "asymmetry": 0.12}}}, "structure": {"cell": {"a": 10.378, "b": 6.013, "c": 14.844, "beta": 104.24}, "sites": [["Y", "8f", 0.1181, 0.0741, 0.1002], ["Y", "8f", 0.2102, 0.0896, 0.3999], ["Nb", "8f", 0.0634, 0.4113, 0.927], ["Al", "4e", 0, 0.8353, 0.25], ["Al", "8f", 0.1254, 0.459, 0.2477], ["C", "4c", 0.25, 0.25, 0], ["C", "8f", 0.0735, 0.2791, 0.4999]], "relaxed_in": "r²SCAN", "starting_structure": "a calculated one from the Open Quantum Materials Database"}, "ground_state": {"method": "r²SCAN", "program": "dft", "energy_above_hull_meV_per_atom": 77, "magnetic_order": "none"}, "notes_on_the_results": {"notes": ["By Löwdin's projections, Al1's p orbital along the axis of Vzz holds 1.00 electrons, and the two across it 0.69 each on average; Al2's p orbital along the axis of Vzz holds 0.62 electrons, and the two across it 0.88 each on average. These counts move charge from anions to cations, so they compare only between sites with like neighbours, and to about 0.03 electron. In our tests such counts followed large changes of a gradient, but not always those of about 10%.", "At Y1, Y2, Nb, C1 and C2, a coarser mesh of k-points may change the gradient by up to a quarter, or by 0.04 × 10²¹ V/m² where it is small.", "Where the asymmetry is near 1, Vzz's sign and axis say little."]}, "run_times": {"this_property": ["r²SCAN single point with electric field gradients, 2 runs (24 atoms): 15 s (243 k-points) and 26 s (432 k-points) on 16 vCPUs (AMD EPYC).", "r²SCAN single point (24 atoms, 243 k-points): 21 s on 16 vCPUs (AMD EPYC).", "Together these used 17 vCPU-minutes."]}}